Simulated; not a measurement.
{"formula": "LiTl2SnBr5", "space_group": "Cmc2_1", "property": "effective masses", "method": {"name": "r²SCAN+rVV10 without spin–orbit coupling or phonons, as the bare bands' conductivity masses, averaged over each edge's carriers at 300 K", "program": "The DFT code and BoltzTraP2 26.3.1", "known_error": "In our tests against HSE06 with spin–orbit coupling, r²SCAN's mean masses were 8% off for the electrons of 12 semiconductors and 13% off for the holes of nine, which were mostly too light."}, "notes": ["A carrier's mass is the harmonic mean over directions.", "The distance to the next band is the least at one k-point, among the states within 0.1 eV of the edge.", "Spin–orbit coupling on its heavy atoms can change the masses markedly.", "Coordinates of k are in the reciprocal axes of the conventional cell.", "The remaining notes are on the crystal's structure and ground state.", "Without spin–orbit coupling, the gap in r²SCAN+rVV10 of a halide of Tl or Pb is typically about 10% too narrow.", "With spin–orbit coupling a gap in r²SCAN+rVV10 is usually too narrow, so it needn't be nearer the real one than the gap without."], "caution": "The crystal's structure or ground state is in some doubt; see the notes after the results.", "values": {"electron_mass_mₑ": 0.48, "electron_masses_by_direction_mₑ": {"along a": 0.28, "along c": 0.65, "along b": 0.94}, "electron_density_of_states_mass_mₑ": 0.53, "effective_density_of_conduction_states_at_300_K_per_cm3": 9.6e+18, "conduction_bottom_at": "Γ", "distance_to_the_next_conduction_band_eV": 0.47, "hole_mass_mₑ": 1.1, "hole_masses_by_direction_mₑ": {"along a": 0.92, "along b": 0.97, "along c": 1.7}, "hole_density_of_states_mass_mₑ": 1.3, "effective_density_of_valence_states_at_300_K_per_cm3": 3.6e+19, "valence_top_at": "zone-boundary point k = (0, 1, 0)", "distance_to_the_next_valence_band_eV": 0.04}, "structure": {"cell": {"a": 4.392, "b": 18.762, "c": 13.461}, "sites": [["Li", "4a", 0, 0.0399, 0], ["Tl", "4a", 0, 0.3731, 0.0823], ["Tl", "4a", 0, 0.3979, 0.7311], ["Sn", "4a", 0, 0.3111, 0.3773], ["Br", "4a", 0, 0.0145, 0.6678], ["Br", "4a", 0, 0.166, 0.4045], ["Br", "4a", 0, 0.1769, 0.0314], ["Br", "4a", 0, 0.2156, 0.7325], ["Br", "4a", 0, 0.4886, 0.4192]], "relaxed_in": "r²SCAN+rVV10", "starting_structure": "a calculated one from the Alexandria database"}, "ground_state": {"method": "r²SCAN+rVV10", "program": "dft", "energy_above_hull_meV_per_atom": 18, "magnetic_order": "none"}, "notes_on_the_results": {"notes": ["The remaining notes are on the crystal's structure and ground state.", "The crystal's relaxation moved far from the starting structure."]}, "run_times": {"this_property": ["r²SCAN+rVV10 single point with band energies, 6 runs (18 atoms, 20 k-points): from 6 s (bands at 28 k-points) to 60 s (bands at 320 k-points) on 16 vCPUs (AMD EPYC), summing to 3.4 min.", "BoltzTraP2, band interpolation and Boltzmann transport (18 atoms, 6 bands, 555 irreducible k-points): 11 s on 4 vCPUs (AMD EPYC).", "Together these used 56 vCPU-minutes."]}}